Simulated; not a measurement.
{"material": "AlN with O on 6.25% of the anion sites and compensating vacancies on 2.08% of the cation sites, as a (0001) film at -3% biaxial strain", "series": ["AlN with 3 O on anion sites and 1 cation vacancy, in a cell of 48 formula units, as a film: the strain changes"], "method": "Plane-wave PAW DFT in our DFT code, with static nuclei, in a neutral periodic cell of 48 formula units, Al47N45O3. Structures were searched with the learned potential PET-MAD, which also proposed the steps, and relaxed on r²SCAN+rVV10's forces at the k-point (¼, ¼, ¼). Values in r²SCAN, PBEsol and LDA are each relaxed again in that functional, on its own lattice, and HSE06's are single points on the r²SCAN+rVV10 structures. Energies, gaps and charges are taken on four k-points that include Γ, after a search for lower electronic states, which also tries spin in the main method, and in the others if the gap is narrow. A gap is between the last filled and the first empty level there, a defect's included. The smooth cutoff is centred at 570 eV, or 510 eV in HSE06. The film is a bulk cell with no surfaces, whose plane is held at this strain from the same composition's stress-free wurtzite phase (positive is tensile). Its height is free. Coordinations are Hoppe's effective ones, with their weighted bond lengths. PET-MAD tried each compensating vacancy or guest anion on each site in turn, separately in each stress-free phase. The layered structure is the wurtzite's own cell, relaxed with each column's mean buckling held at zero, so it needn't be a minimum. Two cells' levels are lined up by the mean electrostatic potential at their N atoms. There is no vibrational, surface or interface energy.", "known_errors": ["The checks against measurements give mean differences, for r²SCAN+rVV10 unless another method is named. Our marks were set beforehand. A value's is in brackets, and changes between compositions or stresses have to be within 50% of their size, with 80% going the right way.", "The lattice constant a, against AlScN and GaScN films: 0.8% off on 13 values (mark 1%); the changes are 31% off; 9 of 9 go the right way. This met our marks.", "The ratio c/a, against AlScN, AlBN, GaScN and ZnMgO films: 0.9% off on 20 values (mark 1.5%); the changes are 33% off; 12 of 12 go the right way. This met our marks.", "The HSE06 gap, against AlScN, AlBN, AlYN and ZnMgO films: 12% off on 13 values (mark 10%); the changes are 39% off; 7 of 8 go the right way. This missed our marks.", "The dopant's share past which rock salt is lower than wurtzite, against where it first appears in films: 33% off on 4 values (mark 25%). This missed our marks. It's 49% against 35 to 40% in AlScN, 37% against 58% in ZnMgO, and 19% against 30% in AlCrN.", "Other dopants weren't checked, nor the effects of vacancies or strain.", "VASP's r²SCAN+rVV10 differs by 1% on 7 energies (of 339 meV per formula unit on average).", "In undoped crystals, on 33 energies (of 350 meV per formula unit on average), the differences from the RPA are 3% for r²SCAN+rVV10, 5% for r²SCAN, 9% for PBEsol, 6% for LDA and 4% for HSE06.", "A doped cell's stress-free phases are searched twice, the second time harder. So a lower form may remain.", "Another quasi-random arrangement of the dopants changed 36 energies between phases by 5% on average, and 27 meV per formula unit at most."], "energy_over_the_wurtzite_phase_meV_per_formula_unit": {"layered hexagonal (held flat)": {"r²SCAN+rVV10": 656.0, "r²SCAN": 655.1, "PBEsol": 610.9, "LDA": 629.9, "HSE06": 650.1, "methods_agree_on_the_sign": "yes"}}, "lowest_of_these": {"r²SCAN+rVV10": "wurtzite", "r²SCAN": "wurtzite", "PBEsol": "wurtzite", "LDA": "wurtzite", "HSE06": "wurtzite"}, "changes": {"from": "AlN with O on 6.25% of the anion sites and compensating vacancies on 2.08% of the cation sites, as a (0001) film at 0% biaxial strain", "the layered hexagonal (held flat) phase's energy over the wurtzite phase's, in meV per formula unit": {"r²SCAN+rVV10": 251.8, "r²SCAN": 245.7, "PBEsol": 245.4, "LDA": 257.5, "HSE06": 248.1, "methods_agree_on_the_sign": "yes"}, "the wurtzite phase's gap, in eV": {"r²SCAN+rVV10": 0.37, "r²SCAN": 0.36, "PBEsol": 0.34, "LDA": 0.35, "HSE06": 0.37, "methods_agree_on_the_sign": "yes"}, "the wurtzite phase's last filled and first empty levels, in eV": {"HSE06": [-0.18, 0.2]}}, "phases": {"wurtzite": {"search": "PET-MAD relaxed 17 starts, of which 17 kept this phase, and r²SCAN+rVV10 refined 1.", "r²SCAN+rVV10": {"a_A": 3.011, "c_A": 5.042, "c_over_a": 1.675, "mean_u": 0.374, "least_and_most_buckling_of_a_column_A": [0.53, 0.66], "volume_per_cation_site_A3": 19.79, "by_element": {"Al": {"coordination": 4.0, "bond_A": 1.855, "bader_charge_e": 2.51}, "N": {"coordination": 4.0, "bond_A": 1.857, "bader_charge_e": -2.5}, "O": {"coordination": 3.0, "bond_A": 1.801, "bader_charge_e": -1.75}}, "mean_stress_in_the_plane_GPa": -15.8}, "r²SCAN": {"a_A": 3.014, "c_A": 5.047}, "PBEsol": {"a_A": 3.021, "c_A": 5.058}, "LDA": {"a_A": 2.997, "c_A": 5.019}, "gap_eV": {"r²SCAN+rVV10": 4.26, "r²SCAN": 4.25, "PBEsol": 3.53, "LDA": 3.81, "HSE06": 5.01}, "lowest_sites_found": [{"what": "cation vacancy", "bonded_sites": ["N", "O", "O", "O"]}, {"what": "O", "bonded_sites": ["Al", "Al", "Al", "vacancy"], "nearest_vacancy_A": 1.8}, {"what": "O", "bonded_sites": ["Al", "Al", "Al", "vacancy"], "nearest_vacancy_A": 1.8}, {"what": "O", "bonded_sites": ["Al", "Al", "Al", "vacancy"], "nearest_vacancy_A": 1.8}]}, "layered hexagonal (held flat)": {"r²SCAN+rVV10": {"a_A": 3.011, "c_A": 4.58, "c_over_a": 1.521, "mean_u": 0.5, "least_and_most_buckling_of_a_column_A": [0.0, 0.0], "volume_per_cation_site_A3": 17.98, "by_element": {"Al": {"coordination": 3.2, "bond_A": 1.751, "bader_charge_e": 2.53}, "N": {"coordination": 3.2, "bond_A": 1.754, "bader_charge_e": -2.53}, "O": {"coordination": 2.0, "bond_A": 1.702, "bader_charge_e": -1.73}}, "mean_stress_in_the_plane_GPa": -57.1}, "r²SCAN": {"a_A": 3.014, "c_A": 4.61}, "PBEsol": {"a_A": 3.021, "c_A": 4.574}, "LDA": {"a_A": 2.997, "c_A": 4.51}, "gap_eV": {"r²SCAN+rVV10": 4.4, "r²SCAN": 4.39, "PBEsol": 3.67, "LDA": 3.97, "HSE06": 5.1}, "last_filled_and_first_empty_levels'_shifts_from_the_wurtzite_phase_eV": {"HSE06": [0.55, 0.63]}}}, "r²SCAN+rVV10_structure_of_the_wurtzite_phase": {"cell_A": [[9.032, 0.0, 0.0], [0.0, 10.43, 0.0], [0.0, 0.0, 10.083]], "fractional_positions": {"Al": "0.0000 0.0003 0.9995; 0.1669 0.2498 0.0000; 0.0000 0.1664 0.2499; 0.1665 0.4167 0.2498; 0.0000 0.0001 0.5014; 0.1664 0.2501 0.5007; 0.0000 0.1668 0.7506; 0.1666 0.4171 0.7507; 0.0000 0.5008 0.9999; 0.1682 0.7509 0.9991; 0.0000 0.6671 0.2492; 0.1664 0.9168 0.2503; 0.0000 0.5001 0.5000; 0.1667 0.7501 0.4994; 0.0000 0.6688 0.7498; 0.1688 0.9175 0.7510; 0.3372 0.9980 0.0006; 0.5000 0.2478 0.9995; 0.3329 0.1669 0.2505; 0.5000 0.4166 0.2496; 0.3328 0.0003 0.4986; 0.5000 0.2500 0.4995; 0.3335 0.1645 0.7508; 0.5000 0.4144 0.7501; 0.3340 0.5000 0.9996; 0.5000 0.7538 0.0003; 0.3333 0.6662 0.2503; 0.5000 0.9166 0.2474; 0.3333 0.4997 0.5006; 0.5000 0.7494 0.4985; 0.3352 0.6675 0.7505; 0.6628 0.9980 0.0006; 0.8331 0.2498 0.0000; 0.6670 0.1669 0.2505; 0.8335 0.4167 0.2498; 0.6672 0.0003 0.4986; 0.8336 0.2501 0.5007; 0.6665 0.1645 0.7508; 0.8334 0.4171 0.7507; 0.6660 0.5000 0.9996; 0.8318 0.7510 0.9991; 0.6667 0.6662 0.2503; 0.8336 0.9168 0.2503; 0.6668 0.4997 0.5006; 0.8333 0.7501 0.4994; 0.6648 0.6675 0.7505; 0.8312 0.9175 0.7510", "N": "0.0000 0.9997 0.1867; 0.1665 0.2502 0.1871; 0.0000 0.1665 0.4374; 0.1666 0.4167 0.4371; 0.0000 0.9993 0.6884; 0.1672 0.2501 0.6877; 0.0000 0.1671 0.9372; 0.1666 0.4169 0.9373; 0.0000 0.5004 0.1870; 0.1670 0.7501 0.1865; 0.0000 0.6669 0.4370; 0.1663 0.9165 0.4378; 0.0000 0.5017 0.6871; 0.1701 0.7520 0.6865; 0.0000 0.6680 0.9364; 0.1674 0.9179 0.9359; 0.3315 0.0010 0.1902; 0.5000 0.2497 0.1868; 0.3333 0.1670 0.4378; 0.5000 0.4167 0.4372; 0.5000 0.2455 0.6864; 0.3325 0.1654 0.9358; 0.5000 0.4150 0.9368; 0.3332 0.4998 0.1868; 0.5000 0.7480 0.1901; 0.3330 0.6665 0.4378; 0.5000 0.9166 0.4408; 0.3338 0.4998 0.6876; 0.3348 0.6665 0.9356; 0.5000 0.9167 0.9495; 0.6685 0.0010 0.1902; 0.8335 0.2502 0.1871; 0.6667 0.1670 0.4378; 0.8334 0.4167 0.4371; 0.8328 0.2501 0.6877; 0.6675 0.1654 0.9358; 0.8335 0.4169 0.9373; 0.6668 0.4998 0.1868; 0.8330 0.7501 0.1865; 0.6670 0.6665 0.4378; 0.8336 0.9165 0.4378; 0.6662 0.4998 0.6876; 0.8298 0.7520 0.6865; 0.6652 0.6665 0.9356; 0.8326 0.9179 0.9359", "O": "0.3164 0.0083 0.6777; 0.5000 0.7331 0.6776; 0.6836 0.0083 0.6777"}}, "run_times": ["one phase's search with PET-MAD, and its r²SCAN+rVV10 relaxations in our DFT code, 2 runs (95 atoms): 491 to 1,293 s each on 8 vCPUs (AMD EPYC).", "one phase's r²SCAN+rVV10 relaxations in our DFT code as a clamped film, with starts and steps from PET-MAD (95 atoms): 102 s on 8 vCPUs (Intel Xeon).", "one route's r²SCAN+rVV10 relaxations and elastic bands in our DFT code, with starts and steps from PET-MAD (95 atoms): 450 s on 8 vCPUs (AMD EPYC 9755).", "r²SCAN+rVV10 single points in our DFT code, with a search for lower electronic states and Bader charges (95 atoms): 225 s on 8 vCPUs (AMD EPYC 9755).", "the phases, bands and saddle relaxed again in r²SCAN, in our DFT code, with steps from PET-MAD (95 atoms): 397 s on 8 vCPUs (AMD EPYC 9755).", "r²SCAN single points in our DFT code, with a search for lower electronic states (95 atoms): 50 s on 8 vCPUs (AMD EPYC 9755).", "the phases, bands and saddle relaxed again in PBEsol, in our DFT code, with steps from PET-MAD (95 atoms): 295 s on 8 vCPUs (AMD EPYC 9755).", "PBEsol single points in our DFT code, with a search for lower electronic states (95 atoms): 45 s on 8 vCPUs (AMD EPYC 9755).", "the phases, bands and saddle relaxed again in LDA, in our DFT code, with steps from PET-MAD (95 atoms): 286 s on 8 vCPUs (AMD EPYC 9755).", "LDA single points in our DFT code, with a search for lower electronic states (95 atoms): 32 s on 8 vCPUs (AMD EPYC 9755).", "HSE06 single points in our DFT code, with a search for lower electronic states (95 atoms): 21 s on one H100."]}